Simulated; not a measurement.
{"material": "amorphous Hf₇₄Al₁₇Si₉ oxide", "nominal_atomic_percent": {"Al": 5.83, "Hf": 25.39, "O": 65.69, "Si": 3.09}, "how_its_cells_were_made": "The learned potential PET-MAD-S 1.6 cooled 6 melts of about 101 atoms (starting temperature 3900 to 4400 K) at 86 to 97 K/ps, with its pressure corrected to DFT's, to 45% of their starting temperature, and then to 300 K in a few ps. VASP, in r²SCAN+rVV10 without spin, then relaxed each glass's atoms and volume at 0 K. Springs kept the hot anions from pairing. So fast a quench leaves more disorder than a real glass has, and the composition may really crystallise or unmix.", "cell": "Number 1 of 6. One cell's values scatter about the glass's.", "atoms_in_the_cell": {"Al": 6, "Hf": 25, "O": 65, "Si": 3}, "structure": {"method": "A learned potential's quench, last relaxed in r²SCAN+rVV10 by our DFT code.", "cubic_cell_side_angstrom": 10.51, "positions_angstrom": {"Al": [[8.02, 3.75, 8.65], [7.91, 8.65, 8.31], [5.28, 7.74, 2.82], [1.11, 8.87, 1.49], [1.14, 1.6, 9.44], [9.03, 0.82, 7.66]], "Hf": [[0.19, 0.74, 5.08], [3.09, 10.02, 3.85], [2.14, 1.83, 1.82], [3.62, 5.11, 2.56], [6.04, 0.88, 8.56], [4.91, 4.39, 7.8], [8.18, 1.47, 3.25], [8.53, 8.62, 3.13], [0.8, 4.47, 7.72], [4.75, 7.85, 7.6], [5.8, 0.27, 1.2], [0.53, 5.96, 2.37], [2.71, 6.39, 5.57], [6.08, 5.82, 4.98], [1.46, 8.9, 7.24], [6.0, 7.01, 0.03], [9.31, 7.13, 5.73], [3.01, 1.4, 6.75], [9.63, 6.89, 9.73], [5.64, 2.58, 4.46], [9.0, 3.62, 5.42], [6.31, 9.66, 5.53], [2.97, 9.96, 10.04], [2.32, 6.65, 9.74], [9.13, 0.01, 0.35]], "O": [[1.18, 0.06, 0.56], [1.58, 2.24, 5.59], [4.43, 6.52, 9.23], [7.62, 10.17, 7.49], [6.96, 0.94, 4.96], [2.55, 8.28, 0.51], [1.58, 2.74, 8.12], [5.49, 2.14, 10.3], [9.82, 7.1, 3.6], [8.98, 8.89, 9.68], [4.85, 10.28, 9.85], [6.34, 8.18, 8.88], [3.25, 8.21, 6.13], [4.93, 6.27, 1.59], [3.73, 3.25, 1.47], [2.04, 0.27, 8.33], [4.08, 1.33, 4.96], [8.9, 3.83, 10.12], [0.45, 4.51, 5.47], [1.97, 8.65, 3.03], [7.62, 2.11, 8.14], [9.48, 1.88, 6.35], [6.56, 4.73, 8.71], [2.24, 5.64, 1.13], [1.52, 0.77, 3.36], [2.06, 10.31, 5.7], [9.27, 4.31, 7.48], [2.29, 5.83, 7.62], [8.14, 5.58, 5.32], [9.9, 9.28, 1.74], [3.74, 4.08, 9.45], [9.03, 1.9, 1.4], [5.63, 8.63, 1.26], [8.25, 8.69, 5.16], [10.27, 10.05, 6.84], [5.07, 9.3, 3.88], [7.25, 0.34, 10.2], [2.89, 1.68, 10.24], [0.8, 7.35, 6.0], [9.35, 10.42, 3.91], [6.11, 1.72, 2.62], [3.67, 0.34, 1.91], [3.03, 4.25, 5.6], [1.98, 5.82, 3.75], [4.63, 2.23, 7.66], [4.64, 5.99, 6.58], [0.79, 7.88, 8.88], [0.73, 2.69, 0.44], [4.32, 6.7, 4.03], [7.9, 6.6, 0.18], [9.95, 1.02, 9.2], [5.05, 10.09, 7.08], [6.03, 3.93, 6.05], [7.59, 3.26, 4.06], [3.09, 8.53, 8.58], [6.2, 7.72, 6.13], [7.6, 10.2, 2.1], [0.54, 5.39, 9.45], [2.03, 3.41, 3.22], [9.93, 4.42, 1.95], [6.9, 7.26, 3.39], [9.92, 2.42, 4.02], [5.2, 4.37, 3.65], [8.83, 7.26, 7.72], [0.27, 7.24, 0.88]], "Si": [[4.06, 2.86, 10.43], [1.75, 3.65, 4.8], [9.74, 3.28, 0.83]]}}, "density": {"method": "The volume that VASP's r²SCAN+rVV10 gave after the learned potential's quench.", "known_error": "It was 4% from the measured density (root mean square) in 45 oxide glasses and dense films.", "g_per_cm3": 8.22}, "thermal_conductivity": {"method": "Calculated by the harmonic theory of Allen and Feldman, in r²SCAN+rVV10 without spin, by our plane-wave PAW DFT code. That relaxed the cell's atoms again at its volume, to 0.003 eV/Å, and found its force constants by perturbation theory, at 500 eV and Γ. They were interpolated to 4×4×4 wavevectors, with the long-ranged forces of the Born charges. A mode's diffusivity sums its couplings to the others by the heat flux, and we gave that sum's delta function a Gaussian's standard deviation of 1.3 meV, which is four spacings of the lower half of the modes. The modes have Bose–Einstein statistics, and the structure is frozen at every temperature. Anharmonicity, the long free paths of sound waves, any electrons' heat and a film's interfaces are left out.", "known_error": "It usually reads low, and it failed its check on films. For about 55 bulk oxide glasses at room temperature, it gave a median 0.8 of the measured value, and 0.65 to 1.1 for eight in ten. About a quarter of those were measured as diffusivities, which we multiplied by our own heat capacities. For 19 oxide and nitride films the median was 0.8 too, but that range was 0.5 to 1.6, and it predicted the changes between one laboratory's films no better than assuming none. In–Zn and In–Ga–Zn oxides read 0.45 to 0.75, and no oxide of Hf or Zr could be checked. Other temperatures are nearly unchecked, and the cold values can be much lower still, as Si₃N₄'s was at 100 K.", "at_300_k_w_per_m_k": 0.822, "along_x_y_and_z_at_300_k_w_per_m_k": [0.831, 0.788, 0.846], "by_temperature_w_per_m_k": {"100 K": 0.369, "150 K": 0.53, "200 K": 0.657, "250 K": 0.753, "300 K": 0.822, "400 K": 0.91, "500 K": 0.96, "600 K": 0.99}}, "dielectric_response": {"method": "Perturbation theory in r²SCAN+rVV10 by our DFT code, on a shifted 2×2×2 mesh, with the ions' part from the harmonic modes at Γ. One soft mode can dominate that part in a cell.", "known_error": "These weren't themselves checked against measurements. In 356 oxide cells both constants were a median 2% above those of a method in VASP, whose static constant erred by about 25% against measured oxides. That one was 1.6 to 1.8 times too high for five of nine films with much La or Zr, and only 0.4 to 0.6 of the four highest measured constants, those of Nb₂O₅, SrTa₂O₆, LaLuO₃ and a bismuth borate.", "electronic_dielectric_constant": 4.05, "static_dielectric_constant": 16.2, "mean_born_charges_e": {"Al": 3.02, "Hf": 4.93, "O": -2.34, "Si": 3.6}}, "run_times": ["r²SCAN+rVV10 relaxation, perturbation theory with a field and Allen–Feldman sums in our DFT code (99 atoms): 708 s on 16 vCPUs (AMD EPYC)."]}